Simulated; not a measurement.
{"film": "amorphous In–Ga oxide (In:Ga = 3:1)", "defect": "one added H", "method": "Plane-wave PAW DFT in VASP 6.6.1, with the potentials In_d, Ga_d_GW, Zn, O and H, at 450 eV, in a periodic amorphous cell of about 72 metal atoms, made self-consistent at the one k-point (¼, ¼, ¼). Each run begins with a rough one in PBEsol, which in a charged cell gives a BRMIX warning, as it starts from neutral atoms. Every run is a single point at a structure that r²SCAN relaxed in our DFT code, in a cell that a learned potential had quenched. A defect's structure is a minimum from a search about one site. It needn't be the lowest there, nor its charge the stable one. The cell has one defect for about 100 O, and a uniform background cancels any charge. Its O are matched to the perfect film's by the least movement, which also names any vacant site, and a distance from the defect is from the nearest of that site and its H. The O K edge is the absorption of X-rays by one O's 1s electron, in the dipole approximation, as the mean of three polarisations. The cell is made self-consistent, without spin, with a whole 1s electron or half of one taken from that O and from the cell, in the meta-GGA r²SCAN or LAK. With that density held, the empty levels are found at four special k-points. A line's energy is its level, plus the cost in total energy of the whole hole in the same functional, plus one constant for each method, which puts crystalline ZnO's highest peak at 537.6 eV, the median of seven published spectra, which span 1.1 eV. Lines are Gaussians, 1 eV wide at half height, and there are no vibrations or excitations of a second electron. Everything is for 528 to 548 eV. The edge is where the cross-section first reaches 0.25 Mb, the mean energy is weighted by it, and a peak is a maximum that stands out by 3% of the highest. An initial-state shift is the depth of r²SCAN's 1s level with no hole, less the mean in the perfect cell. For that, the levels of the half of the atoms that lie furthest from the defect are aligned with the perfect cell's. The O is the hydroxyl's, or at a vacancy the one within 4 Å whose level the vacancy changes most, up or down. It's compared with the O at the same site of the perfect film. A film's spectrum would be the mean over all its O. The initial-state shifts aren't corrected for the charged defect's periodic images or background. In, Ga and Zn count as bonded to O within 2.65, 2.35 and 2.5 Å, and to H within 2.45, 2.2 and 2.25, and H to O within 1.3.", "film's_making": "The film is modelled by 8 cubic, periodic and stoichiometric cells of 180 atoms, with no surface and no hydrogen of their own. A learned potential cooled each from a melt, at 10 K/ps from 1,900 to 700 K, at no pressure. r²SCAN relaxed the cells to zero pressure, though a cube keeps a shear stress of about 1 GPa, and aged them: it put a vacancy (neutral, and +2) or a proton at each O, or a hydride beside each metal atom, relaxed, undid that and relaxed again, and kept any form that was over 0.04 eV lower with no O–O or metal–metal bond. A wider search can still find lower ones. A sputtered or ALD film isn't made so, and its structure may differ.", "known_errors": "At three sites in r²SCAN with a whole hole, a 3×3×3 mesh in place of the four k-points changed the cross-section by 1% on average, and moved the edge and peaks by at most 0.1 eV, though a faint peak can come or go. No larger cell was tried, and no second code has repeated a spectrum.", "lab_check": "Six measured peaks of crystalline β-Ga₂O₃, In₂O₃ and Mg(OH)₂ were compared with our nearest ones. On the scale that we had fixed beforehand, from the highest peaks of ZnO and MgO, r²SCAN's with a whole hole were 1.0 eV off on average, or 30% of the peaks' spacing, which misses our bar of 15%. That matched different peaks of MgO, so after seeing the spectra we set the scale here on ZnO alone. On it the miss is 0.5 eV (15%) with a whole hole in either functional, which is no fresh test. Half a hole does as well on the oxides, but gives no separate first peak in the hydroxide. The heights weren't checked, and we found no measured spectrum of a film like these or of a defect.", "series": "O K edges: added H atoms in amorphous In–Ga oxide (In:Ga = 3:1)", "cell": {"name": "cell 7, site 99", "atoms_with_no_defect": "In54 Ga18 O108", "side_Å": 13.26, "film's_density_g/cm³": 6.51}, "charge": "+1", "hydrogen_is": "a hydroxyl", "atoms_within_4_Å_of_the_defect_or_described_below,_by_their_numbers_in_this_cell,_xyz_in_Å": "H 180: 0.00 0.00 0.00; O 99: 0.25 -0.49 -0.80; O 100: 2.00 -0.76 1.43; O 136: -1.00 2.35 0.31; In 42: 2.31 -1.23 -0.58; In 36: -1.37 -1.74 -1.57; In 12: 0.69 1.03 -2.51; O 155: -0.93 -1.73 2.04; Ga 63: 0.85 -2.02 2.20; O 176: -1.32 0.04 -2.88; O 82: 2.68 0.40 -1.79; O 80: -3.00 -1.38 -0.32; O 102: 0.81 1.35 3.01; O 167: 1.32 2.79 -1.43; In 53: -1.03 2.26 2.43; O 151: -0.94 -3.48 -0.38; Ga 60: 0.36 3.71 -0.12; O 72: -2.73 0.86 2.54; In 43: 2.99 0.84 2.36", "O": "atom 99", "is": "a hydroxyl's O", "neighbours_(and_how_many_O_each_metal_has)": "In at 2.18 Å (6 O), In at 2.20 Å (5 O), In at 2.33 Å (6 O); H at 0.971 Å", "from_the_defect_Å": 0.97, "in_the_perfect_film": "In at 2.05 Å (5 O), In at 2.06 Å (5 O), In at 2.10 Å (6 O)", "moved_from_there_Å": 0.29, "initial-state_shift_in_r²SCAN_eV": 1.32, "of_which_the_change_from_the_perfect_film_eV": 1.7, "absorption_in_the_perfect_film": {"cross-section_in_Mb_at_every_0.5_eV_from_528_eV": {"r²SCAN, whole hole": "0.00 0.00 0.00 0.01 0.03 0.08 0.18 0.38 0.64 0.84 0.95 0.86 0.64 0.53 0.55 0.54 0.48 0.51 0.54 0.57 0.62 0.63 0.64 0.65 0.67 0.74 0.72 0.55 0.40 0.32 0.28 0.28 0.30 0.33 0.37 0.39 0.37 0.34 0.35 0.38 0.38", "r²SCAN, half a hole": "0.00 0.00 0.01 0.02 0.06 0.13 0.23 0.40 0.58 0.81 1.02 1.00 0.78 0.64 0.65 0.60 0.59 0.60 0.61 0.65 0.68 0.71 0.74 0.76 0.82 0.91 0.90 0.73 0.54 0.41 0.36 0.35 0.35 0.40 0.45 0.44 0.39 0.38 0.41 0.42 0.40", "LAK, whole hole": "0.00 0.00 0.00 0.01 0.03 0.08 0.19 0.40 0.65 0.84 0.95 0.85 0.65 0.55 0.55 0.52 0.47 0.50 0.51 0.54 0.60 0.61 0.61 0.60 0.62 0.69 0.69 0.54 0.40 0.31 0.27 0.28 0.30 0.34 0.38 0.39 0.36 0.34 0.34 0.37 0.37"}, "peaks_in_eV_(and_Mb)": {"r²SCAN, whole hole": "533.0 (0.95), 535.2 (0.56), 540.7 (0.76), 545.4 (0.39)", "r²SCAN, half a hole": "533.2 (1.05), 540.7 (0.93), 545.1 (0.45)", "LAK, whole hole": "533.0 (0.95), 540.7 (0.71), 545.3 (0.39)"}, "edge_eV": {"r²SCAN, whole hole": 531.21, "r²SCAN, half a hole": 531.05, "LAK, whole hole": 531.17}, "mean_energy_eV": {"r²SCAN, whole hole": 538.44, "r²SCAN, half a hole": 538.55, "LAK, whole hole": 538.38}}, "absorption_with_the_defect": {"cross-section_in_Mb_at_every_0.5_eV_from_528_eV": {"r²SCAN, whole hole": "0.00 0.00 0.00 0.00 0.00 0.00 0.00 0.00 0.00 0.02 0.06 0.20 0.47 0.80 1.15 1.53 1.59 1.26 0.78 0.56 0.58 0.65 0.71 0.69 0.67 0.65 0.62 0.63 0.65 0.66 0.59 0.45 0.34 0.31 0.31 0.34 0.36 0.37 0.38 0.39 0.38", "r²SCAN, half a hole": "0.00 0.00 0.00 0.00 0.00 0.00 0.00 0.00 0.01 0.04 0.11 0.24 0.40 0.55 0.73 0.86 0.91 1.06 1.11 0.93 0.85 0.89 0.89 0.88 0.87 0.82 0.80 0.83 0.89 0.86 0.73 0.55 0.45 0.41 0.40 0.43 0.43 0.42 0.45 0.48 0.43", "LAK, whole hole": "0.00 0.00 0.00 0.00 0.00 0.00 0.00 0.00 0.00 0.02 0.06 0.19 0.51 0.94 1.35 1.63 1.49 1.08 0.68 0.51 0.54 0.60 0.67 0.66 0.64 0.63 0.60 0.59 0.60 0.64 0.61 0.49 0.35 0.30 0.30 0.32 0.34 0.35 0.36 0.38 0.38"}, "peaks_in_eV_(and_Mb)": {"r²SCAN, whole hole": "535.8 (1.62), 539.0 (0.71)", "r²SCAN, half a hole": "536.8 (1.13), 538.7 (0.89), 542.1 (0.89), 547.4 (0.48)", "LAK, whole hole": "535.6 (1.64), 539.2 (0.67), 542.6 (0.64)"}, "edge_eV": {"r²SCAN, whole hole": 533.62, "r²SCAN, half a hole": 533.54, "LAK, whole hole": 533.62}, "mean_energy_eV": {"r²SCAN, whole hole": 539.3, "r²SCAN, half a hole": 539.97, "LAK, whole hole": 539.21}}, "change_from_the_perfect_film_eV": {"edge": {"r²SCAN, whole hole": 2.4, "r²SCAN, half a hole": 2.48, "LAK, whole hole": 2.45}, "mean energy": {"r²SCAN, whole hole": 0.86, "r²SCAN, half a hole": 1.42, "LAK, whole hole": 0.83}}, "run_times": ["r²SCAN ground state, with core levels and field gradients, in VASP, 2 runs (180 to 181 atoms): 654 to 939 s each on 16 vCPUs (AMD EPYC, Intel Xeon).", "r²SCAN single point with a core hole, and its absorption at that density, in VASP, 2 runs (180 to 181 atoms): 2,357 to 3,214 s each on 16 vCPUs (AMD EPYC).", "r²SCAN single point with half a core hole, and its absorption at that density, in VASP, 2 runs (180 to 181 atoms): 2,363 to 2,641 s each on 16 vCPUs (AMD EPYC).", "LAK single point with a core hole, and its absorption at that density, in VASP, 2 runs (180 to 181 atoms): 1,919 to 3,507 s each on 16 vCPUs (Intel Xeon).", "LAK ground state, with core levels and field gradients, in VASP, 2 runs (180 to 181 atoms): 831 to 997 s each on 16 vCPUs (AMD EPYC, Intel Xeon)."]}